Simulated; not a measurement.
{"formula": "Zn3In2F8", "space_group": "C2/m", "property": "one free layer's structure and bands, and the energy to peel it off the crystal", "method": {"name": "r²SCAN+rVV10, with HSE06 for the gap that is marked so", "program": "dft", "known_error": "In our tests its exfoliation energies lay within the wide scatter of measurements for three crystals and 35% under the one measurement for a fourth, the gaps of 11 monolayers were on average a fifth narrower than tunnelling spectra give on a substrate (which itself narrows them), and the ionisation energies of three dichalcogenides were within 0.15 eV of the usual values on a substrate, so that with the narrow gaps their affinities came out 0.4 to 0.6 eV too large, while wide-gap BN's ionisation energy was 1.5 eV too small. Those tests were all without HSE06."}, "notes": ["Here k is in the reciprocal vectors of the layer's cell.", "The layer's values leave out spin–orbit coupling.", "The layer was relaxed with about 14 Å of vacuum between its images, keeping its symmetry, and wasn't tested for distortions or unstable vibrations. Its cell is converged to about 0.3% by its stress, with any steps made between relaxations in fixed cells.", "The space group and the ground state are the bulk crystal's, as are the sizes of the errors in the later notes, though their warnings about the method hold for the layer too.", "The remaining notes are on the crystal's structure and ground state.", "The gap of a halide in r²SCAN+rVV10 is typically 25 to 35% too narrow, by our tests."], "caution": "Some of these results are doubtful; see the notes after them.", "values": {"exfoliation_energy_meV_per_Å2": 12.4, "exfoliation_energy_meV_per_atom": 30, "layer_band_gap_eV": 3.93, "layer_gap_is_direct": false, "layer_least_direct_gap_eV": 4.15, "layer_valence_top_at": "a point near k = (0.43, 0.5)", "layer_conduction_bottom_at": "Γ", "layer_band_gap_hse06_eV": 4.61, "layer_ionisation_energy_eV": 6.19, "layer_electron_affinity_eV": 2.26, "layer_magnetic_order": "none", "layer_thickness_between_outermost_nuclei_Å": 5.12, "layer_strain_when_freed_percent": 0.0, "layer_spacing_in_the_crystal_Å": 6.73, "shortest_contact_between_layers_Å": 3.36}, "structure": {"free_layer": {"layer_group_in_its_standard_setting": "p2/m11", "cell": {"a": 5.247, "b": 6.067, "gamma": 90.0}, "columns": ["element", "x", "y", "height_Å"], "atoms": [["Zn", 0.0, 0.5, 0.0], ["Zn", 0.5, 0.2439, 0.0], ["Zn", 0.5, 0.7561, 0.0], ["In", 0.9931, 0.0, -2.562], ["In", 0.0069, 0.0, 2.562], ["F", 0.3576, 0.0, -1.147], ["F", 0.8268, 0.2582, -1.064], ["F", 0.8268, 0.7418, -1.064], ["F", 0.3327, 0.5, -1.025], ["F", 0.6673, 0.5, 1.025], ["F", 0.1732, 0.2582, 1.064], ["F", 0.1732, 0.7418, 1.064], ["F", 0.6424, 0.0, 1.147]], "relaxed_in": "r²SCAN+rVV10"}, "bulk_crystal": {"cell": {"a": 14.21, "b": 6.067, "c": 5.247, "beta": 108.76}, "sites": [["Zn", "2a", 0, 0, 0], ["Zn", "4h", 0, 0.257, 0.5], ["In", "4i", 0.3077, 0, 0.8385], ["F", "4i", 0.0761, 0, 0.399], ["F", "4i", 0.4137, 0, 0.5643], ["F", "8j", 0.0788, 0.2413, 0.8953]], "relaxed_in": "r²SCAN+rVV10", "starting_structure": "a calculated one from the Alexandria database"}}, "ground_state": {"method": "r²SCAN+rVV10", "program": "dft", "energy_above_hull_meV_per_atom": 62, "magnetic_order": "none"}, "notes_on_the_results": {"notes": ["Where the edges lie is less sure than the gap, since other valleys may come close.", "In HSE06, by the DFT code, at the same positions and without spin–orbit coupling, the layer's gap is 4.61 eV, indirect by 0.14 eV. The crystal's gap in HSE06 is 3.45 eV.", "The shortest contact between the crystal's layers is In–F, which may be partly a chemical bond, unlike those in the van der Waals crystals of our tests."]}, "run_times": {"this_property": ["r²SCAN+rVV10 single point, 4 runs (13 atoms): from 11 s (80 k-points) to 14 s (20 k-points, cell with vacuum) on 4 vCPUs (AMD EPYC), summing to 51 s.", "r²SCAN+rVV10 single point (13 atoms, 80 k-points): 8 s on 16 vCPUs (AMD EPYC).", "r²SCAN+rVV10 relaxation in a fixed cell, 3 runs (13 atoms, 20 k-points, cell with vacuum, 4 steps): 9 to 11 s each on 16 vCPUs (AMD EPYC), summing to 29 s.", "r²SCAN+rVV10 single point with band energies, 2 runs (13 atoms, 20 k-points, cell with vacuum): 12 s (bands at 46 k-points) and 17 s (bands at 58 k-points) on 16 vCPUs (AMD EPYC).", "r²SCAN+rVV10 single point with band energies (13 atoms, 20 k-points, bands at 10 k-points, cell with vacuum): 18 s on 4 vCPUs (AMD EPYC).", "HSE06 single point with band energies, 2 runs (13 atoms): 22 s (48 k-points, bands at 6 k-points) and 30 s (12 k-points, bands at 4 k-points, cell with vacuum) on 16 vCPUs (AMD EPYC).", "Together these used 36 vCPU-minutes."]}}